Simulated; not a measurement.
{"formula": "BiCoO(PO4)", "space_group": "P2_1/c", "property": "electric field gradients and quadrupole couplings", "method": {"name": "r²SCAN+U (U = 2.3 eV on Co)", "program": "dft", "known_error": "In our tests on 74 crystals, none a known magnet or with a U, 83 quadrupole couplings lay typically 10% from the measured ones, but small ones can be far off, and in four salts with nearly degenerate d orbitals Fe's Mössbauer splittings were mostly 1.6 to 3 times too large."}, "notes": ["The gradients are for atoms at rest. Vzz is the tensor's principal value of largest size. A coupling is the size of eQVzz/h, for the isotope's tabulated quadrupole moment Q (Stone, IAEA, INDC(NDS)-0833, 2021, and for Bi arXiv:2503.19488). A site's number counts its element's sites in the structure's order. The gradients are calculated with harder PAW data than usual, which can change the gradients at elements other than Bi by about a tenth.", "Spin–orbit coupling is left out, which can move the gradients at and beside Bi. In our tests it moved some heavy elements' by next to nothing, and Bi's in Bi₂Se₃ by over half.", "The gradients are those of the magnetic state, whose order, uneven filling of the orbitals or slight distortion can give a site a gradient or an asymmetry that the structure's symmetry forbids. Where it makes a site's atoms differ, the largest is given. An NQR line leaves out the hyperfine field of that order, which would split it.", "The remaining notes are on the crystal's structure and ground state.", "In our tests on oxides, the gap in r²SCAN with a U missed measured ones by 0.5 eV on average, and was about as often too wide as too narrow.", "With spin–orbit coupling a gap in r²SCAN+U is usually too narrow, so it needn't be nearer the real one than the gap without.", "r²SCAN+U can choose the wrong magnetic order, or give one to a crystal that really has none."], "caution": "The crystal's structure or ground state is in some doubt; see the notes after the results.", "structure": {"cell": {"a": 5.235, "b": 11.307, "c": 7.555, "beta": 113.29}, "sites": [["Bi", "4e", 0.075, 0.0992, 0.1902], ["Co", "4e", 0.4417, 0.0838, 0.817], ["P", "4e", 0.1892, 0.6513, 0.9765], ["O", "4e", 0.1287, 0.1723, 0.6114], ["O", "4e", 0.2388, 0.0222, 0.9843], ["O", "4e", 0.2706, 0.5821, 0.1666], ["O", "4e", 0.283, 0.5811, 0.8375], ["O", "4e", 0.3184, 0.7238, 0.5105]], "relaxed_in": "r²SCAN+U (U = 2.3 eV on Co)", "starting_structure": "a measured one from the Crystallography Open Database"}, "values": {"sites": {"Bi": {"Vzz_1e21_V_per_m2": -65.9, "asymmetry": 0.48, "Vzz_axis": "at 17° to its shortest bond (to O)", "isotope": "209Bi", "quadrupole_coupling_size_MHz": 673, "highest_NQR_line_MHz": 110}, "Co": {"Vzz_1e21_V_per_m2": 9.49, "asymmetry": 0.39, "isotope": "59Co", "quadrupole_coupling_size_MHz": 96.4, "highest_NQR_line_MHz": 20.3}, "P": {"Vzz_1e21_V_per_m2": -0.6, "asymmetry": 0.44}, "O1": {"Vzz_1e21_V_per_m2": 8.37, "asymmetry": 0.16, "isotope": "17O", "quadrupole_coupling_size_MHz": 5.18, "highest_NQR_line_MHz": 1.55}, "O2": {"Vzz_1e21_V_per_m2": 4.18, "asymmetry": 0.7, "isotope": "17O", "quadrupole_coupling_size_MHz": 2.59, "highest_NQR_line_MHz": 0.72}, "O3": {"Vzz_1e21_V_per_m2": 8.38, "asymmetry": 0.52, "isotope": "17O", "quadrupole_coupling_size_MHz": 5.19, "highest_NQR_line_MHz": 1.49}, "O4": {"Vzz_1e21_V_per_m2": 9.03, "asymmetry": 0.75, "isotope": "17O", "quadrupole_coupling_size_MHz": 5.59, "highest_NQR_line_MHz": 1.54}, "O5": {"Vzz_1e21_V_per_m2": 8.82, "asymmetry": 0.61, "isotope": "17O", "quadrupole_coupling_size_MHz": 5.46, "highest_NQR_line_MHz": 1.54}}}, "ground_state": {"method": "r²SCAN+U", "program": "dft", "energy_above_hull_meV_per_atom": 0, "magnetic_order": "antiferromagnetic"}, "notes_on_the_results": {"notes": ["By Löwdin's projections, Bi's p orbital along the axis of Vzz holds 0.63 electrons, and the two across it 0.47 each on average. These counts move charge from anions to cations, so they compare only between sites with like neighbours, and to about 0.03 electron. In our tests an imbalance of under 0.2 electron followed the gradient poorly.", "The remaining notes are on the crystal's structure and ground state.", "The electrons with a U may settle in several states, and this is the lowest that a search found in this cell.", "The ground state's band edges weren't searched for again with spin–orbit coupling, so its gap with that may be too wide."]}, "run_times": {"this_property": ["r²SCAN+U single point with electric field gradients (64 atoms, 48 k-points, spin-polarised, 800 eV cutoff): 34 min on 16 vCPUs (AMD EPYC).", "r²SCAN+U single point (64 atoms, 48 k-points, spin-polarised): 3.9 min on 16 vCPUs (AMD EPYC).", "Together these used 10 vCPU-hours."]}}